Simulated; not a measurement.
{"formula": "Sr6AsP2N", "space_group": "P2_1/c", "property": "phonon spectrum", "method": {"name": "harmonic phonons by finite displacements in r²SCAN+rVV10", "program": "Our DFT code for the forces and phonopy 4.13 for the interpolation, with our own scripts for the force constants and sums", "known_error": "In our tests of r²SCAN, 11 of 136 crystals with a measured structure had an imaginary mode, and in 7 crystals whose lowest mode was at 20i to 73i cm⁻¹, VASP's lay within 9 cm⁻¹ of it."}, "notes": ["The force constants are from frozen waves at 8 distinct wavevectors, on a superlattice that is at least 14 Å across.", "The LO–TO splitting is from Born charges and ε∞ found by perturbation theory in our DFT code with r²SCAN.", "The optical frequencies at Γ are without the shift of the longitudinal modes.", "The zone's boundary is listed only where a wave doubles the cell.", "The dispersion's lines are in the reciprocal axes of the conventional cell, and run from Γ up to the wave that doubles the primitive cell. A point with * is interpolated, which is least sure for the lowest branches, and can make a real mode imaginary. At ζ = 0 the longitudinal modes have their shift for that direction.", "A negative frequency is an imaginary one.", "Wavevectors q are in the reciprocal axes of the conventional cell.", "The remaining notes are on the crystal's structure and ground state.", "The gap in r²SCAN+rVV10 is typically 20 to 30% too narrow, by our tests."], "caution": "Some of these results are doubtful; see the notes after them.", "values": {"has_imaginary_modes": true, "most_imaginary_frequency_cm-1": -29, "most_imaginary_at": "q = (1/2, 0, 0)", "highest_frequency_cm-1": 378, "optical_frequencies_at_gamma_cm-1": [27, 36, 45, 51, 55, 61, 73, 74, 76, 79, 81, 83, 90, 95, 95, 96, 97, 105, 121, 121, 122, 122, 125, 126, 128, 135, 137, 138, 141, 142, 154, 158, 162, 168, 170, 173, 177, 178, 180, 182, 184, 186, 186, 190, 191, 194, 217, 224, 225, 228, 234, 283, 288, 310, 319, 349, 355], "highest_longitudinal_frequency_at_gamma_cm-1": 378, "frequencies_at_zone_boundary_cm-1": {"q = (1/2, 0, 0)": [-29, 28, 36, 41, 43, 52, 52, 60, 63, 70, 72, 77, 78, 80, 82, 86, 87, 98, 99, 102, 102, 109, 113, 118, 118, 122, 124, 129, 133, 139, 140, 143, 145, 148, 150, 156, 160, 166, 176, 176, 176, 177, 181, 185, 190, 190, 193, 195, 217, 217, 222, 227, 235, 245, 284, 290, 312, 336, 356, 374], "q = (1/2, 1/2, 1/2)": [19, 19, 39, 39, 41, 41, 64, 64, 66, 66, 75, 75, 77, 77, 88, 88, 91, 91, 95, 95, 97, 97, 108, 108, 118, 118, 125, 125, 126, 126, 140, 140, 154, 154, 164, 164, 167, 167, 174, 174, 181, 181, 183, 183, 187, 187, 192, 192, 201, 201, 225, 225, 254, 254, 288, 288, 317, 317, 358, 358], "q = (0, 1/2, 1/2)": [22, 22, 35, 35, 49, 49, 56, 56, 58, 58, 78, 78, 79, 79, 91, 91, 97, 97, 102, 102, 113, 113, 114, 114, 116, 116, 124, 124, 140, 140, 144, 144, 150, 150, 159, 159, 170, 170, 171, 171, 175, 175, 179, 179, 187, 187, 190, 190, 203, 203, 228, 228, 248, 248, 294, 294, 321, 321, 364, 364], "q = (1/2, 1/2, 0)": [24, 24, 48, 48, 51, 51, 59, 59, 62, 62, 66, 66, 73, 73, 79, 79, 89, 89, 98, 98, 109, 109, 110, 110, 118, 118, 127, 127, 136, 136, 138, 138, 155, 155, 158, 158, 166, 166, 171, 171, 173, 173, 183, 183, 189, 189, 196, 196, 201, 201, 232, 232, 245, 245, 291, 291, 321, 321, 356, 356], "q = (1/2, 0, 1/2)": [27, 27, 39, 39, 43, 43, 51, 51, 58, 58, 69, 69, 80, 80, 84, 84, 92, 92, 106, 106, 108, 108, 114, 114, 122, 122, 128, 128, 135, 135, 141, 141, 147, 147, 157, 157, 158, 158, 170, 170, 176, 176, 188, 188, 191, 191, 196, 196, 215, 215, 227, 227, 237, 237, 286, 286, 322, 322, 365, 365], "q = (0, 1/2, 0)": [28, 28, 35, 35, 48, 48, 58, 58, 64, 64, 68, 68, 78, 78, 88, 88, 93, 93, 105, 105, 108, 108, 114, 114, 122, 122, 131, 131, 136, 136, 141, 141, 153, 153, 157, 157, 163, 163, 171, 171, 178, 178, 183, 183, 186, 186, 192, 192, 203, 203, 227, 227, 247, 247, 302, 302, 314, 314, 362, 362], "q = (0, 0, 1/2)": [29, 29, 35, 35, 40, 40, 51, 51, 59, 59, 76, 76, 81, 81, 88, 88, 91, 91, 107, 107, 115, 115, 117, 117, 122, 122, 127, 127, 132, 132, 147, 147, 149, 149, 162, 162, 166, 166, 178, 178, 180, 180, 183, 183, 189, 189, 194, 194, 210, 210, 226, 226, 232, 232, 291, 291, 326, 326, 359, 359]}, "dispersion_cm-1": {"(ζ, 0, 0)": {"ζ = 0": [0, 0, 0, 27, 43, 45, 51, 55, 61, 74, 74, 79, 81, 83, 84, 90, 95, 95, 96, 97, 105, 121, 121, 122, 122, 125, 126, 128, 135, 137, 138, 142, 142, 154, 158, 167, 168, 171, 173, 178, 180, 182, 184, 186, 186, 186, 189, 194, 210, 217, 224, 228, 229, 234, 284, 288, 319, 338, 355, 361], "ζ = 1/4*": [17, 25, 33, 39, 44, 47, 48, 53, 58, 59, 73, 75, 77, 79, 85, 90, 93, 94, 104, 105, 112, 113, 113, 116, 121, 125, 128, 130, 136, 139, 140, 141, 143, 145, 156, 162, 163, 168, 170, 172, 178, 179, 184, 188, 188, 189, 193, 197, 214, 215, 223, 227, 233, 240, 284, 290, 316, 337, 358, 364], "ζ = 1/2": [-29, 28, 36, 41, 43, 52, 52, 60, 63, 70, 72, 77, 78, 80, 82, 86, 87, 98, 99, 102, 102, 109, 113, 118, 118, 122, 124, 129, 133, 139, 140, 143, 145, 148, 150, 156, 160, 166, 176, 176, 176, 177, 181, 185, 190, 190, 193, 195, 217, 217, 222, 227, 235, 245, 284, 290, 312, 336, 356, 374]}, "(0, ζ, 0)": {"ζ = 0": [0, 0, 0, 27, 36, 45, 51, 59, 61, 73, 74, 76, 79, 83, 84, 90, 95, 95, 96, 97, 105, 121, 121, 122, 122, 125, 126, 128, 135, 137, 138, 141, 142, 154, 158, 162, 168, 170, 175, 177, 179, 180, 182, 184, 186, 189, 191, 191, 196, 217, 225, 228, 234, 251, 283, 310, 314, 319, 349, 374], "ζ = 1/4*": [22, 26, 30, 38, 39, 49, 55, 58, 59, 63, 70, 71, 75, 80, 85, 86, 89, 97, 101, 106, 109, 112, 113, 117, 125, 128, 128, 133, 134, 135, 140, 145, 145, 148, 157, 161, 168, 169, 171, 173, 177, 179, 181, 184, 187, 189, 191, 192, 199, 209, 227, 228, 238, 251, 290, 311, 311, 317, 353, 371], "ζ = 1/2": [28, 28, 35, 35, 48, 48, 58, 58, 64, 64, 68, 68, 78, 78, 88, 88, 93, 93, 105, 105, 108, 108, 114, 114, 122, 122, 131, 131, 136, 136, 141, 141, 153, 153, 157, 157, 163, 163, 171, 171, 178, 178, 183, 183, 186, 186, 192, 192, 203, 203, 227, 227, 247, 247, 302, 302, 314, 314, 362, 362]}, "(0, 0, ζ)": {"ζ = 0": [0, 0, 0, 27, 45, 51, 54, 55, 61, 74, 75, 77, 79, 81, 83, 90, 95, 95, 97, 99, 105, 121, 121, 122, 122, 125, 126, 128, 135, 137, 138, 142, 143, 154, 158, 168, 169, 173, 177, 178, 180, 182, 182, 186, 186, 189, 191, 194, 204, 217, 224, 227, 228, 234, 288, 293, 319, 329, 355, 363], "ζ = 1/4*": [15, 19, 31, 32, 35, 45, 54, 56, 60, 64, 75, 77, 82, 84, 86, 87, 89, 92, 104, 107, 107, 114, 118, 120, 122, 123, 125, 133, 134, 137, 138, 144, 145, 154, 159, 165, 169, 169, 177, 177, 180, 181, 182, 185, 187, 190, 192, 194, 206, 214, 225, 227, 230, 233, 289, 292, 322, 328, 356, 362], "ζ = 1/2": [29, 29, 35, 35, 40, 40, 51, 51, 59, 59, 76, 76, 81, 81, 88, 88, 91, 91, 107, 107, 115, 115, 117, 117, 122, 122, 127, 127, 132, 132, 147, 147, 149, 149, 162, 162, 166, 166, 178, 178, 180, 180, 183, 183, 189, 189, 194, 194, 210, 210, 226, 226, 232, 232, 291, 291, 326, 326, 359, 359]}}, "density_of_states": {"bin_width_cm-1": 20, "percent_of_modes": [1, 6, 7, 9, 9, 10, 10, 8, 11, 10, 3, 4, 2, 0, 3, 2, 2, 2, 2], "percent_imaginary": 0.2}, "mean_frequency_cm-1": null, "zero_point_energy_meV_per_atom": null, "vibrational_entropy_J_per_K_mol_atoms": null, "isochoric_heat_capacity_J_per_K_mol_atoms": null}, "structure": {"cell": {"a": 7.272, "b": 7.76, "c": 12.716, "beta": 124.73}, "sites": [["Sr", "4e", 0.138, 0.0638, 0.269], ["Sr", "4e", 0.2705, 0.6736, 0.0619], ["Sr", "4e", 0.4021, 0.2073, 0.0714], ["As", "2a", 0, 0, 0], ["P", "4e", 0.2716, 0.0737, 0.7481], ["N", "2d", 0.5, 0, 0.5]], "relaxed_in": "r²SCAN+rVV10", "starting_structure": "a calculated one from the Alexandria database"}, "ground_state": {"method": "r²SCAN+rVV10", "program": "our DFT code", "energy_above_hull_meV_per_atom": 73, "magnetic_order": "none"}, "notes_on_the_results": {"notes": ["There are imaginary modes at 1 of the 8 wavevectors that were calculated. The lowest calculated mode is 29i cm⁻¹ at q = (1/2, 0, 0). It has 71% of its kinetic energy on Sr and 21% on As. As moves furthest. So the crystal would distort at 0 K, unless zero-point motion prevents it. Heat can make such a structure stable, which harmonic phonons can't show.", "The sums over the modes don't count as values, since they need every mode to be real. With every imaginary mode, which is 0.2% of all, taken as a real one of the same size, the sums over the zone give a mean frequency of 148 cm⁻¹, a zero-point energy of 27.5 meV per atom, and at 298 K an entropy of 38.4 and a heat capacity of 23.7 J/(K·mol of atoms). The lowest gap in the spectrum runs from 254 to 283 cm⁻¹."]}, "run_times": {"this_property": ["Our DFT code, r²SCAN+rVV10 single point, 145 runs: from 25 s (20 atoms, 64 k-points) to 2.8 min (40 atoms, 32 k-points) on 16 vCPUs, summing to 3.2 h.", "Our DFT code, r²SCAN DFPT permittivity and Born charges with their ground state (20 atoms, 36 k-points, further k-points of its own for the field's response): 2.4 min on 16 vCPUs (Intel Xeon).", "phonopy, phonon spectrum and thermal properties from given force constants (20 atoms): 3 s on 4 vCPUs (AMD EPYC).", "phonopy, phonon density of states from given force constants (20 atoms): 1 s on 4 vCPUs (AMD EPYC).", "phonopy, phonon dispersion from given force constants (20 atoms): 1 s on 4 vCPUs (AMD EPYC).", "Together these used 52 vCPU-hours."]}}